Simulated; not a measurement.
{"formula": "Sc9InAl2", "space_group": "P4/mmm", "property": "Bader charges", "method": {"name": "r²SCAN, with Bader's analysis of the density", "program": "our DFT code", "known_error": "In our tests on over 100 crystals, our DFT code's and VASP's mean charges of an element differed by 0.01 e in the median, and by about 0.3 e at most, in perchlorates, where our DFT code's match a calculation with all the electrons."}, "notes": ["A Bader charge is not an oxidation state: in a salt it's usually smaller, and in an alloy it also counts how the atoms share the space.", "Our own script averages the atoms' charges, and gives any maximum of the density on a bond between two like atoms of a non-metal or metalloid to those atoms.", "Electrons between the atoms, as in an electride, count as an atom's unless the density has a maximum there.", "The remaining notes are on the crystal's structure and ground state.", "r²SCAN can give a metal moments that are too large, or that the real one lacks, and can choose the wrong order."], "caution": "Some of these results are doubtful; see the notes after them.", "structure": {"cell": {"a": 4.47, "c": 13.406}, "sites": [["Sc", "1a", 0, 0, 0], ["Sc", "2e", 0, 0.5, 0.5], ["Sc", "2g", 0, 0, 0.3347], ["Sc", "4i", 0, 0.5, 0.1711], ["In", "1c", 0.5, 0.5, 0], ["Al", "2h", 0.5, 0.5, 0.3349]], "relaxed_in": "r²SCAN", "starting_structure": "a calculated one from the Alexandria database"}, "values": {"mean_charges_e": {"Sc": null, "In": -2.4, "Al": -2.39}, "mean_basin_volumes_Å3": {"Sc": 16.2, "In": 39.7, "Al": 37.1}, "electrons_outside_the_atoms_per_formula_unit": null}, "ground_state": {"method": "r²SCAN", "program": "our DFT code", "energy_above_hull_meV_per_atom": 30, "magnetic_order": "ferromagnetic"}, "notes_on_the_results": {"notes": ["The density has maxima away from the nuclei, whose 1.14 electrons per formula unit belong to no atom.", "Some are so faint that a small change of the density could remove them. Sc has +0.92 e with them and about +0.80 without, so its charge is not settled.", "The basins leave out 3% of the cell, where the density is under 0.001 electrons per bohr³ or belongs to no atom."]}, "run_times": {"this_property": ["Our DFT code, r²SCAN single point with Bader charges (12 atoms, 324 k-points, spin-polarised): 27 s on 16 vCPUs (AMD EPYC)."]}}